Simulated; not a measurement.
{"material": "amorphous Ca₀.₈Sc₀.₂O₁.₁ on GaN", "family": "amorphous insulators on GaN and silicon carbide", "design": {"channel": "GaN", "host": "Ca", "guest": "Sc", "share": 0.2, "nitrogen": 0}, "what": "one cell of amorphous Ca₀.₈Sc₀.₂O₁.₁", "formula": "Ca40Sc10O55", "method": "Quenched from the melt with the learned potential PET-MAD, which also gave the vibrations, and relaxed with its cell in r²SCAN (our DFT code). The gap with vibrations is from one snapshot, so its difference from the gap at rest is noisy. A gap is at Γ. It passes over one filled level for every 20 anions, and up to as many empty ones that are spread over fewer than ten atoms. Our DFT code is version 0.2.0, and VASP is version 6.6.1, in our patched build r10. PET-MAD gives forces in two ways, as the gradient of its energy and by a quicker direct prediction, which needn't agree with it. This cell was quenched with the gradient, and the glasses in the method's own check against measurements with the direct forces. The optical permittivity is from r²SCAN in VASP.", "check_against_measurements": {"summary": "Barriers for holes were compared with 18 photoemission values from three groups, mostly of simple oxides on GaN. A change of insulator within one group's values was 0.63 eV off, against 1.03 eV for predicting no change, but among the metal oxides alone it was hardly better than predicting no change. Barriers for electrons failed the same check (1.6 eV off, no better than no change), and oxynitrides, the interface's own dipole and the other properties are unchecked.", "properties": {"barrier for holes": {"bar": "missed, with an error in a change of 0.63 eV, where 0.5 was allowed and predicting no change gives 1.03", "least_change_taken_as_resolved": "0.65 eV"}}, "failed": {"barrier for electrons": "an error in a change of 1.63 eV, against a bar of 0.50 and 1.60 for predicting no change"}}, "known_limit": "Against 12 measured cases on GaN and SiC, ten of this method's conduction edges were within about 0.8 eV, as often high as low. MgO's was about 3 eV too low, and that of an oxide of Al and Ti 1.5 eV too high. So a change in the barrier for electrons between insulators was no better than predicting none.", "caveats": ["By our own rule, a cell is partly crystallised if its cations' strongest Bragg peak is over half a perfect crystal's. Glassy ones have 0.15 to 0.4 of it, and some lie between.", "The hybrid's gaps of these glasses can miss those of real films by about 2 eV either way. Silica's is 9.9 eV against a measured 8.9 (Afanas'ev and Stesmans, 2000), and MgO's barriers on GaN are 2.3 eV for holes and 0.1 for electrons, against a measured 1.2 and 2.8 (Supardan and colleagues, 2019)."], "quench_ps": 13.8, "partly_crystallised": false, "density_g_cm3": 2.959, "optical_permittivity_zz": 3.362, "gap_ev": {"r2scan": 3.001, "hse06": 3.932, "dielectric_dependent_pbe0": 5.056, "dielectric_dependent_pbe0_with_vibrations": 5.118}, "cations": {"Ca": {"anions_around": 5.3, "median_bond_angstrom": 2.344}, "Sc": {"anions_around": 5.0, "median_bond_angstrom": 2.072}}, "largest_force_left_ev_angstrom": 0.033, "structure_from_learned_potential": {"lattice_angstrom": [[11.832, 0.0, 0.0], [0.0, 11.832, 0.0], [0.0, 0.0, 11.832]], "sites_fractional": [["O", 0.1541, 0.4595, 0.1723], ["Ca", 0.0272, 0.6073, 0.6565], ["Ca", 0.5063, 0.0282, 0.3558], ["Ca", 0.2485, 0.5669, 0.8081], ["Ca", 0.9621, 0.6446, 0.3708], ["O", 0.6602, 0.879, 0.4874], ["O", 0.608, 0.3085, 0.0129], ["Ca", 0.7898, 0.3979, 0.0415], ["Sc", 0.9304, 0.1456, 0.9977], ["O", 0.8961, 0.4752, 0.6878], ["Ca", 0.9035, 0.934, 0.446], ["O", 0.493, 0.0709, 0.0652], ["Sc", 0.2264, 0.5742, 0.2827], ["Ca", 0.868, 0.8609, 0.9079], ["O", 0.3456, 0.3303, 0.0921], ["O", 0.8774, 0.5081, 0.2068], ["Sc", 0.2615, 0.4736, 0.0334], ["O", 0.7559, 0.3904, 0.4467], ["O", 0.601, 0.8496, 0.2207], ["Ca", 0.5382, 0.9633, 0.8976], ["O", 0.6535, 0.1218, 0.282], ["Sc", 0.6848, 0.7883, 0.349], ["Ca", 0.041, 0.8633, 0.684], ["O", 0.976, 0.7634, 0.031], ["O", 0.4037, 0.202, 0.3208], ["O", 0.2468, 0.8905, 0.9557], ["O", 0.1568, 0.7297, 0.7651], ["Ca", 0.7215, 0.2046, 0.4397], ["O", 0.2028, 0.9898, 0.6863], ["O", 0.5447, 0.1309, 0.7943], ["O", 0.6649, 0.5827, 0.9887], ["Ca", 0.6339, 0.7559, 0.0442], ["Ca", 0.3458, 0.7169, 0.0286], ["Ca", 0.6751, 0.2725, 0.8134], ["O", 0.3042, 0.4274, 0.3609], ["Sc", 0.4289, 0.2673, 0.4763], ["O", 0.9124, 0.4893, 0.9418], ["O", 0.5288, 0.14, 0.5181], ["Ca", 0.7221, 0.4999, 0.3055], ["O", 0.0356, 0.9276, 0.8625], ["Ca", 0.9805, 0.8547, 0.19], ["Ca", 0.3862, 0.0907, 0.6855], ["O", 0.1815, 0.6346, 0.9904], ["O", 0.8457, 0.7938, 0.3147], ["O", 0.2918, 0.1549, 0.8538], ["O", 0.2091, 0.1386, 0.1594], ["Ca", 0.527, 0.4711, 0.0543], ["Ca", 0.0039, 0.3807, 0.2611], ["O", 0.7565, 0.1995, 0.641], ["Ca", 0.0367, 0.1154, 0.2444], ["Ca", 0.1697, 0.2465, 0.0118], ["Ca", 0.9133, 0.3693, 0.5412], ["O", 0.4892, 0.4307, 0.4954], ["O", 0.195, 0.474, 0.6521], ["Ca", 0.5423, 0.2359, 0.1798], ["Ca", 0.6353, 0.0397, 0.6433], ["O", 0.9792, 0.7543, 0.5296], ["Ca", 0.005, 0.5798, 0.0729], ["O", 0.3509, 0.911, 0.2945], ["O", 0.5895, 0.6418, 0.3692], ["Ca", 0.343, 0.5493, 0.5607], ["Ca", 0.5365, 0.606, 0.8236], ["O", 0.3982, 0.6609, 0.6944], ["O", 0.8349, 0.2481, 0.9126], ["O", 0.4813, 0.921, 0.6926], ["Ca", 0.3281, 0.0013, 0.1243], ["Ca", 0.6968, 0.0108, 0.1336], ["O", 0.564, 0.4229, 0.2404], ["O", 0.871, 0.9638, 0.6428], ["Ca", 0.2012, 0.2895, 0.7391], ["O", 0.1296, 0.2475, 0.3531], ["Sc", 0.1687, 0.0305, 0.8501], ["Ca", 0.8029, 0.7779, 0.6261], ["Ca", 0.1669, 0.3738, 0.4921], ["Ca", 0.7928, 0.5728, 0.8219], ["Ca", 0.442, 0.7523, 0.2888], ["Ca", 0.1995, 0.8297, 0.3857], ["Ca", 0.4517, 0.2151, 0.9439], ["O", 0.1126, 0.7028, 0.2702], ["O", 0.0423, 0.2413, 0.6323], ["O", 0.3725, 0.6, 0.189], ["Sc", 0.27, 0.2757, 0.2482], ["Ca", 0.6577, 0.4822, 0.5941], ["O", 0.0712, 0.9658, 0.3632], ["O", 0.2946, 0.2312, 0.5712], ["Ca", 0.9722, 0.3614, 0.8296], ["O", 0.1791, 0.4017, 0.9015], ["O", 0.9858, 0.2533, 0.1117], ["O", 0.7015, 0.9119, 0.9696], ["O", 0.9036, 0.7308, 0.772], ["Ca", 0.5289, 0.7667, 0.5916], ["Sc", 0.4641, 0.5031, 0.3397], ["O", 0.3893, 0.5421, 0.9421], ["O", 0.6617, 0.6653, 0.6684], ["O", 0.4834, 0.7808, 0.9282], ["Ca", 0.1325, 0.1178, 0.4995], ["O", 0.6298, 0.4462, 0.77], ["O", 0.06, 0.1623, 0.8857], ["Ca", 0.3347, 0.8237, 0.7683], ["Sc", 0.9025, 0.1298, 0.6354], ["Sc", 0.109, 0.7804, 0.9243], ["O", 0.9078, 0.1294, 0.4667], ["O", 0.9035, 0.0191, 0.1161], ["O", 0.3214, 0.664, 0.4099], ["O", 0.0287, 0.4809, 0.4318]]}, "structure_after_r2scan": {"lattice_angstrom": [[11.989, 0.045, 0.062], [0.045, 11.737, -0.161], [0.062, -0.161, 11.699]], "sites_fractional": [["O", 0.1585, 0.4515, 0.1739], ["Ca", 0.0264, 0.6037, 0.6544], ["Ca", 0.5007, 0.0315, 0.3385], ["Ca", 0.2503, 0.5659, 0.8103], ["Ca", 0.9617, 0.6443, 0.3687], ["O", 0.6724, 0.877, 0.499], ["O", 0.6081, 0.3069, 0.011], ["Ca", 0.7886, 0.4015, 0.0397], ["Sc", 0.9341, 0.1422, 0.9911], ["O", 0.8951, 0.4727, 0.6858], ["Ca", 0.9036, 0.9322, 0.4492], ["O", 0.4899, 0.0711, 0.0656], ["Sc", 0.2281, 0.5733, 0.2853], ["Ca", 0.8722, 0.8619, 0.9184], ["O", 0.3498, 0.3304, 0.0927], ["O", 0.8801, 0.5108, 0.2105], ["Sc", 0.2695, 0.4757, 0.0361], ["O", 0.7566, 0.3906, 0.4445], ["O", 0.6, 0.8591, 0.2301], ["Ca", 0.5398, 0.9616, 0.897], ["O", 0.6506, 0.1278, 0.2788], ["Sc", 0.6861, 0.7919, 0.3527], ["Ca", 0.0399, 0.863, 0.6863], ["O", 0.9809, 0.761, 0.0331], ["O", 0.4005, 0.2041, 0.317], ["O", 0.248, 0.8917, 0.9514], ["O", 0.1562, 0.7276, 0.7643], ["Ca", 0.719, 0.2039, 0.4391], ["O", 0.2031, 0.984, 0.6845], ["O", 0.5413, 0.1283, 0.793], ["O", 0.6691, 0.5826, 0.9971], ["Ca", 0.634, 0.759, 0.0491], ["Ca", 0.3463, 0.7197, 0.0302], ["Ca", 0.6724, 0.2676, 0.8179], ["O", 0.3037, 0.4294, 0.3664], ["Sc", 0.4248, 0.2665, 0.4759], ["O", 0.9132, 0.4875, 0.9413], ["O", 0.5219, 0.1362, 0.5138], ["Ca", 0.7216, 0.5022, 0.3064], ["O", 0.0358, 0.9326, 0.8698], ["Ca", 0.9817, 0.8545, 0.1933], ["Ca", 0.3852, 0.0878, 0.6816], ["O", 0.1854, 0.6371, 0.9932], ["O", 0.8445, 0.7945, 0.3128], ["O", 0.292, 0.1535, 0.8517], ["O", 0.2069, 0.1404, 0.1547], ["Ca", 0.529, 0.4729, 0.0537], ["Ca", 0.0042, 0.3815, 0.2607], ["O", 0.7487, 0.1971, 0.6393], ["Ca", 0.0374, 0.1149, 0.2408], ["Ca", 0.164, 0.2548, 0.0144], ["Ca", 0.9141, 0.3669, 0.5344], ["O", 0.4886, 0.431, 0.498], ["O", 0.1932, 0.4742, 0.6539], ["Ca", 0.5394, 0.2396, 0.1773], ["Ca", 0.6297, 0.0377, 0.6373], ["O", 0.9746, 0.7533, 0.5313], ["Ca", 0.0102, 0.5773, 0.071], ["O", 0.3466, 0.9087, 0.283], ["O", 0.5875, 0.6475, 0.3718], ["Ca", 0.338, 0.5507, 0.5606], ["Ca", 0.5378, 0.6077, 0.825], ["O", 0.4015, 0.6584, 0.696], ["O", 0.8362, 0.2423, 0.9078], ["O", 0.4785, 0.9165, 0.6897], ["Ca", 0.3243, 0.0016, 0.1153], ["Ca", 0.7033, 0.0144, 0.1336], ["O", 0.5649, 0.4266, 0.2408], ["O", 0.8787, 0.9668, 0.645], ["Ca", 0.1987, 0.2867, 0.7408], ["O", 0.1261, 0.2478, 0.3522], ["Sc", 0.1703, 0.0313, 0.8494], ["Ca", 0.8038, 0.7792, 0.6324], ["Ca", 0.1654, 0.3731, 0.4937], ["Ca", 0.7946, 0.5728, 0.8231], ["Ca", 0.4426, 0.7521, 0.2872], ["Ca", 0.201, 0.833, 0.3813], ["Ca", 0.4471, 0.2143, 0.9436], ["O", 0.1138, 0.7003, 0.2719], ["O", 0.0378, 0.2426, 0.6334], ["O", 0.3703, 0.5968, 0.1877], ["Sc", 0.2681, 0.2785, 0.246], ["Ca", 0.6579, 0.4742, 0.5992], ["O", 0.0695, 0.9655, 0.3608], ["O", 0.2906, 0.2284, 0.5692], ["Ca", 0.9694, 0.3565, 0.8237], ["O", 0.1862, 0.4044, 0.9032], ["O", 0.9846, 0.2514, 0.1106], ["O", 0.702, 0.9106, 0.9694], ["O", 0.9055, 0.7315, 0.7763], ["Ca", 0.5336, 0.7587, 0.5899], ["Sc", 0.4643, 0.5048, 0.3438], ["O", 0.3932, 0.5427, 0.9414], ["O", 0.6649, 0.6617, 0.6708], ["O", 0.4871, 0.7808, 0.9351], ["Ca", 0.1275, 0.1181, 0.4983], ["O", 0.6339, 0.445, 0.7777], ["O", 0.0638, 0.1692, 0.8814], ["Ca", 0.3308, 0.8241, 0.7632], ["Sc", 0.8971, 0.1331, 0.6361], ["Sc", 0.1113, 0.7817, 0.9255], ["O", 0.9039, 0.1315, 0.4653], ["O", 0.904, 0.0159, 0.1105], ["O", 0.3237, 0.6677, 0.4105], ["O", 0.03, 0.4838, 0.4355]]}, "run_times": ["r²SCAN and HSE06 on the channel's crystal in our DFT code (4 atoms): 11 s on 16 vCPUs (Intel Xeon).", "melt and quench of the insulator on the channel with PET-MAD, 10 runs (303 atoms): 678 to 3,423 s each on 16 vCPUs (AMD EPYC, Intel Xeon).", "r²SCAN relaxation of the stack in our DFT code, 10 runs (393 atoms): 610 to 967 s each on 16 vCPUs (AMD EPYC, Intel Xeon).", "melt, quench and vibrations of the glass with PET-MAD, on its energy's gradient, 6 runs (105 atoms): 3,314 to 3,418 s each on 4 vCPUs (AMD EPYC).", "r²SCAN relaxation of the glass in our DFT code, 6 runs (105 atoms): 95 to 389 s each on 16 vCPUs (AMD EPYC, Intel Xeon).", "levels of the glass in our DFT code, once with HSE06 and twice with dielectric-dependent PBE0, 6 runs (105 atoms): 252 to 461 s each on 16 vCPUs (AMD EPYC)."]}